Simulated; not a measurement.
{"formula": "ZrTi3", "space_group": "Cmcm", "property": "plasma frequency and Fermi velocity", "method": {"name": "r²SCAN", "program": "The DFT code and BoltzTraP2 26.3.1", "known_error": "In our tests on 28 metals, its plasma frequencies missed the measured ones by 13% in the median and were mostly too high, most of all in the magnets Fe and FeSn, at 1.7 and 2.6 times the measured."}, "notes": ["BoltzTraP2 interpolated the bands from 560 irreducible k-points. The sums over the Fermi surface are at 300 K, without spin–orbit coupling. The plasma frequency is Drude's, unscreened. All electrons are taken to have one mean free path λ, which isn't calculated. Correlations that make electrons heavier are left out."], "caution": "The crystal's structure or ground state is in some doubt; see the notes after the results.", "structure": {"cell": {"a": 6.063, "b": 10.429, "c": 4.777}, "sites": [["Zr", "4c", 0, 0.0885, 0.25], ["Ti", "4c", 0, 0.5861, 0.25], ["Ti", "8g", 0.2444, 0.3324, 0.25]], "relaxed_in": "r²SCAN", "starting_structure": "a calculated one from the Open Quantum Materials Database"}, "values": {"plasma_frequency_eV": 3.49, "rms_fermi_velocity_1e5_m_per_s": 3.28, "resistivity_times_mean_free_path_1e-16_ohm_m2": 14.0, "lowest_plasma_frequency_eV": 3.39, "highest_plasma_frequency_eV": 3.61, "resistivity_times_mean_free_path_along_best_axis_1e-16_ohm_m2": 12.1, "resistivity_times_mean_free_path_along_worst_axis_1e-16_ohm_m2": 15.5}, "ground_state": {"method": "r²SCAN", "program": "dft", "energy_above_hull_meV_per_atom": 71, "magnetic_order": "none"}, "notes_on_the_results": {"notes": ["The plasma frequency is 3.61 eV along c, 3.47 along a and 3.39 along b, with a root mean square of 3.49. On their own k-mesh, these sums have 0.82 states per eV and atom at the Fermi level.", "The resistivity times λ is 12.1 × 10⁻¹⁶ Ω m² along c, 15.0 along a and 15.5 along b, with a harmonic mean of 14.0.", "The remaining notes are on the crystal's structure and ground state.", "Another structure of this formula, one from the Materials Project in space group P6_3/mmc, lies 27 meV per atom below the crystal."]}, "run_times": {"this_property": ["r²SCAN single point with band energies (8 atoms, 300 k-points, bands at 92 k-points): 29 s on 4 vCPUs (Intel Xeon).", "r²SCAN single point with band energies, 4 runs (8 atoms, 300 k-points): from 7 s (bands at 236 k-points) to 25 s (bands at 320 k-points) on 16 vCPUs, summing to 53 s.", "BoltzTraP2, band interpolation and Boltzmann transport, 3 runs (8 atoms, 11 bands): from 4 s (92 irreducible k-points) to 5 s (560 irreducible k-points) on 4 vCPUs (AMD EPYC), summing to 14 s.", "Together these used 17 vCPU-minutes."]}}